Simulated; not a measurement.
{"formula": "TaRh2Ir8", "space_group": "C2/m", "property": "Mössbauer parameters", "of": {"nucleus": "193Ir"}, "method": {"name": "r²SCAN", "program": "dft", "known_error": "These runs use's own PAW data, which differ from the ground state's."}, "notes": ["Spin–orbit coupling is left out, which can move the gradients at and beside Ta and Ir. In our tests it moved some heavy elements' by next to nothing, and Bi's in Bi₂Se₃ by over half.", "Where the asymmetry is near 1, the signs and Vzz's axis say little."], "caution": "Some of these results are doubtful; see the notes after them.", "values": {"sites": {"Ir1": {"isomer_shift_mm_per_s": 0.29, "quadrupole_splitting_mm_per_s": 0.66, "Vzz_1e21_V_per_m2": 3.7, "asymmetry": 1.0}, "Ir2": {"isomer_shift_mm_per_s": 0.3, "quadrupole_splitting_mm_per_s": 0.64, "Vzz_1e21_V_per_m2": 4.16, "asymmetry": 0.08, "Vzz_axis": "along its bonds to Ir and Rh"}, "Ir3": {"isomer_shift_mm_per_s": 0.43, "quadrupole_splitting_mm_per_s": 0.67, "Vzz_1e21_V_per_m2": 4.25, "asymmetry": 0.36, "Vzz_axis": "at 22° to its shortest bond (to Ir)"}, "Ir4": {"isomer_shift_mm_per_s": 0.33, "quadrupole_splitting_mm_per_s": 0.3, "Vzz_1e21_V_per_m2": 1.94, "asymmetry": 0.17, "Vzz_axis": "at 37° to its shortest bond (to Ir)"}}, "mean_isomer_shift_mm_per_s": 0.34}, "structure": {"cell": {"a": 13.91, "b": 3.861, "c": 6.108, "beta": 105.31}, "sites": [["Ta", "2a", 0, 0, 0], ["Rh", "4i", 0.2755, 0, 0.3647], ["Ir", "4i", 0.092, 0, 0.4509], ["Ir", "4i", 0.183, 0, 0.9129], ["Ir", "4i", 0.3645, 0, 0.8178], ["Ir", "4i", 0.4555, 0, 0.274]], "relaxed_in": "r²SCAN", "starting_structure": "a calculated one from the Alexandria database"}, "ground_state": {"method": "r²SCAN", "program": "dft", "energy_above_hull_meV_per_atom": 58, "magnetic_order": "none"}, "notes_on_the_results": {"notes": ["The parameters are for atoms at rest. Velocities are for the γ ray of 73 keV. The splitting has the sign of eQVzz, for the ground level's tabulated quadrupole moment Q of +751 mb (Stone, IAEA, INDC(NDS)-0833, 2021). A site's number counts its element's sites in the structure's order.", "At Ir1 the asymmetry is so near 1 that the quadrupole splitting and Vzz have no sign.", "At Ir4, a coarser mesh of k-points changes the quadrupole splitting by 0.02 mm/s.", "By Löwdin's projections in the DFT code, Ir1's d orbitals hold 7.86 electrons, and dxy + dx²−y² − (dxz + dyz)/2 − dz² is +0.01, with z along the axis of Vzz; Ir2's d orbitals hold 7.87 electrons, and dxy + dx²−y² − (dxz + dyz)/2 − dz² is 0.00, with z along the axis of Vzz; Ir3's d orbitals hold 7.86 electrons, and dxy + dx²−y² − (dxz + dyz)/2 − dz² is −0.01, with z along the axis of Vzz. These counts move charge from anions to cations, so they compare only between sites with like neighbours, and to about 0.03 electron. A positive imbalance makes Vzz more positive, but uneven p orbitals, which aren't counted, often outweigh it.", "The isomer shift is against Ir metal, from the density at the nucleus by a straight line that is fitted to the measured shifts of 7 sites. So few sites make the known error itself unsure, and five of them are complex ions, which we calculated in salts of our own choice."]}, "run_times": {"this_property": ["r²SCAN single point with electric field gradients (11 atoms, 1,280 k-points): 69 s on 16 vCPUs (Intel Xeon).", "r²SCAN single point with electric field gradients on a coarser k-mesh as a check (11 atoms, 600 k-points): 43 s on 4 vCPUs (Intel Xeon).", "r²SCAN single point (11 atoms, 600 k-points): 20 s on 16 vCPUs (AMD EPYC).", "Together these used 27 vCPU-minutes."]}}